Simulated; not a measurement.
{"formula": "Sb3O4F", "space_group": "P2/c", "property": "relaxed structure and formation energy", "method": {"name": "r²SCAN", "program": "our DFT code", "known_error": "On oxides and halides in our tests, it missed measured formation enthalpies by 0.07 eV per atom and volumes by 1% on average. Its competing phases and elements may have used any of our builds. Put on one zero, their energies agreed within 0.13 meV per atom in nine of ten, but about one magnetic run in fifty ended in another state."}, "notes": ["The values with spin–orbit coupling rest on a further run, with no atom moved. All the others leave it out. In our tests on six compounds, our DFT code and VASP differed by 0.01 eV per atom on average in the coupling's effect on the formation energy.", "The hull is built from a list of measured and predicted phases of these elements, in the same method. Most of those were relaxed by a learned potential and then loosely by DFT, which in a few left the potential's cell as it was.", "A label such as Sb1 counts that element's sites, in the structure's order.", "The formation energy is relative to rhombohedral Sb, O₂ molecules and F₂ molecules.", "The relaxed crystal is itself among the listed phases, one from the Materials Project.", "The gap in r²SCAN is typically 20 to 30% too narrow, by our tests."], "values": {"formation_energy_eV_per_atom": -1.58, "energy_above_hull_meV_per_atom": 15, "cohesive_energy_eV_per_atom": 4.06, "band_gap_eV": 3.04, "gap_is_direct": false, "least_direct_gap_eV": 3.27, "density_g_per_cm3": 5.64, "volume_Å3_per_atom": 16.49, "magnetic_order": "none", "formation_energy_with_spin_orbit_eV_per_atom": -1.566, "band_gap_with_spin_orbit_eV": 3.01, "least_direct_gap_with_spin_orbit_eV": 3.24, "dimensions_of_bonding": 3, "is_polar": false, "nearest_neighbours_Å": {"Sb–O": 1.96, "Sb–F": 2.34}, "neighbours": {"Sb1": "4 O (2 at 2.03 and 2 at 2.22 Å) [SbO₄, all to one side, with angles of 76, 87, 90 and 155°]", "Sb2": "3 O (2 at 1.96 and 1 at 2.12 Å) and 1 F at 2.34 Å [SbO₃F, all to one side, with angles of 80 to 167°]", "O1": "3 Sb (1 at 2.03, 1 at 2.12 and 1 at 2.22 Å)", "O2": "2 Sb at 1.96 Å (130° apart)", "F": "2 Sb at 2.34 Å (104° apart)"}, "shortest_distances_of_other_pairs_Å": {"Sb–Sb": 3.36}, "lowest_mixture_of_other_formulas": [{"formula": "Sb2O3", "space_group": "Fd-3m", "share_of_atoms": 0.625, "formation_energy_eV_per_atom": -1.406, "structure_is_from": "the Materials Project"}, {"formula": "SbOF", "space_group": "Pnma", "share_of_atoms": 0.375, "formation_energy_eV_per_atom": -1.909, "structure_is_from": "the Materials Project"}], "energy_above_that_mixture_meV_per_atom": 15}, "structure": {"cell": {"a": 9.475, "b": 5.047, "c": 5.517, "beta": 89.67}, "sites": [["Sb", "2e", 0, 0.1892, 0.25], ["Sb", "4g", 0.3145, 0.2779, 0.6532], ["O", "4g", 0.1177, 0.095, 0.5862], ["O", "4g", 0.2397, 0.4344, 0.9533], ["F", "2f", 0.5, 0.4359, 0.25]], "relaxed_in": "r²SCAN", "before_relaxation": {"source": "a calculated one from the Materials Project", "space_group": "P2/c", "cell": {"a": 9.47, "b": 5.367, "c": 5.67, "beta": 92.41}, "sites": [["Sb", "2e", 0, 0.1758, 0.25], ["Sb", "4g", 0.31, 0.2935, 0.6802], ["O", "4g", 0.1207, 0.0904, 0.5936], ["O", "4g", 0.2259, 0.4563, 0.9565], ["F", "2f", 0.5, 0.4249, 0.25]]}}, "notes_on_the_results": {"notes": ["DFT reaches this structure both by itself and after a learned potential has taken the relaxation's first steps. No distortion of lower symmetry was looked for, except any that an order of spins or orbitals brings, so the crystal may be unstable against one.", "Through its 4 O, Sb1 shares edges with 2 Sb, and corners with 4 Sb (Sb–O–Sb 120 to 136°). Through its 3 O and 1 F, Sb2 shares corners with 5 Sb (Sb–O/F–Sb 104 to 136°).", "Learned potentials relaxed some other structures of this formula and put them higher, and DFT didn't calculate them, so one may still be lower. The nearest are in space groups Cc and C2/c, and are estimated to lie about 35 and 55 meV per atom higher.", "No moments survive from a start with parallel spins.", "The band gap is indirect, from the zone-boundary point k = (0.5, 0.5, 0) to a point near k = (0.28, 0, −0.11). The least direct gap lies at a point near k = (0.39, 0, −0.04). Here k is in the reciprocal axes of the conventional cell."]}, "run_times": {"relaxation_and_ground_state": ["Our DFT code, r²SCAN single point, 4 runs (16 atoms): from 9 s (24 k-points) to 23 s (36 k-points, spin-polarised) on 4 vCPUs, summing to 63 s.", "Our DFT code, r²SCAN relaxation, 3 runs (16 atoms): from 7 s (24 k-points, 2 steps) to 29 s (36 k-points, 7 steps) on 4 vCPUs, summing to 54 s.", "Our DFT code, r²SCAN single point with band energies, 3 runs (16 atoms, 36 k-points): from 10 s (bands at 33 k-points) to 26 s (bands at 91 k-points) on 4 vCPUs (Intel Xeon 6975P-C), summing to 56 s.", "Our DFT code, r²SCAN single point with band energies (16 atoms, 36 k-points, bands at 6 k-points): 5 s on 16 vCPUs (Intel Xeon).", "Our DFT code, r²SCAN+SOC single point with band energies (16 atoms, 24 k-points, bands at 15 k-points): 10 s on 16 vCPUs (Intel Xeon 6975P-C).", "Together these used 16 vCPU-minutes."]}}